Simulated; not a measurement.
{"formula": "Zr2Pt2SnGe", "space_group": "Pm", "property": "elastic stiffness", "method": {"name": "r²SCAN, from the stresses under strains of about 1% with the atoms relaxed, at 0 K", "program": "dft", "known_error": "In our tests of r²SCAN on semiconductors and insulators without moments, the bulk modulus was typically 6% from the measured one (167 crystals), and the shear modulus 4%, mostly too high (57)."}, "notes": ["The constants are the independent ones, in Voigt's notation, with x along a and y in the plane of a and b.", "The first three moduli are a polycrystal's, as Hill's means of Reuss's and Voigt's bounds, and they give the sound speeds and the Debye temperature. The hydrostatic bulk modulus is a single crystal's, in the limit of zero pressure. The minimum conductivity is Cahill's estimate of what vibrations alone would carry in the same solid fully disordered, at high temperature, and isn't the crystal's.", "An elastically stable crystal can still have unstable vibrations.", "The values leave out spin–orbit coupling.", "The remaining notes are on the crystal's structure and ground state.", "In an intermetallic compound, boride, carbide or silicide of a transition metal, the gap in r²SCAN can be too wide as well as too narrow.", "With spin–orbit coupling a gap in r²SCAN is usually too narrow, so it needn't be nearer the real one than the gap without."], "caution": "The crystal's structure or ground state is in some doubt; see the notes after the results.", "values": {"bulk_modulus_GPa": 151, "shear_modulus_GPa": 68.0, "young_modulus_GPa": 177, "poisson_ratio": 0.3, "elastically_stable": true, "elastic_constants_GPa": {"C11": 255, "C12": 98.9, "C13": 98.2, "C22": 247, "C23": 106, "C33": 247, "C44": 70.3, "C55": 63.3, "C66": 62.7, "C15": 0.1, "C25": 10.8, "C35": -10.8, "C46": 10.6}, "density_g_per_cm3": 10.3, "hydrostatic_bulk_modulus_GPa": 151, "bulk_modulus_bounds_GPa": [151, 151], "shear_modulus_bounds_GPa": [67.1, 69.0], "universal_anisotropy_index": 0.14, "bulk_over_shear_modulus": 2.21, "young_moduli_along_x_y_z_GPa": [200, 183, 184], "linear_compressibilities_along_x_y_z_per_TPa": [2.21, 2.21, 2.22], "longitudinal_sound_speed_km_per_s": 4.85, "transverse_sound_speed_km_per_s": 2.58, "mean_sound_speed_km_per_s": 2.88, "debye_temperature_K": 313, "minimum_lattice_thermal_conductivity_W_per_m_K": 0.74}, "structure": {"cell": {"a": 10.871, "b": 4.439, "c": 10.874, "beta": 109.5}, "sites": [["Zr", "1a", 0, 0, 0], ["Zr", "1a", 0.2441, 0, 0.7518], ["Zr", "1a", 0.4936, 0, 0.4896], ["Zr", "1a", 0.7492, 0, 0.2475], ["Zr", "1b", 0.1213, 0.5, 0.3671], ["Zr", "1b", 0.3699, 0.5, 0.1227], ["Zr", "1b", 0.6267, 0.5, 0.8768], ["Zr", "1b", 0.8688, 0.5, 0.6216], ["Pt", "1a", 0.244, 0, 0.9993], ["Pt", "1a", 0.497, 0, 0.7473], ["Pt", "1a", 0.741, 0, 0.4919], ["Pt", "1a", 0.9981, 0, 0.2439], ["Pt", "1b", 0.1202, 0.5, 0.627], ["Pt", "1b", 0.3697, 0.5, 0.3662], ["Pt", "1b", 0.627, 0.5, 0.1278], ["Pt", "1b", 0.8777, 0.5, 0.8773], ["Sn", "1a", 0.4976, 0, 0.9989], ["Sn", "1a", 0.747, 0, 0.7472], ["Sn", "1a", 0.9967, 0, 0.4972], ["Sn", "1b", 0.371, 0.5, 0.6219], ["Ge", "1a", 0.246, 0, 0.2456], ["Ge", "1b", 0.121, 0.5, 0.8736], ["Ge", "1b", 0.6211, 0.5, 0.3703], ["Ge", "1b", 0.8735, 0.5, 0.1226]], "relaxed_in": "r²SCAN", "starting_structure": "a calculated one from the Open Quantum Materials Database"}, "ground_state": {"method": "r²SCAN", "program": "dft", "energy_above_hull_meV_per_atom": 14, "magnetic_order": "none"}, "notes_on_the_results": {"notes": ["The remaining notes are on the crystal's structure and ground state.", "The ground state's band edges weren't searched for again with spin–orbit coupling, so its gap with that may be too wide."]}, "run_times": {"this_property": ["r²SCAN relaxation in a fixed cell for the elastic constants, 8 runs (24 atoms, 40 k-points, 4 steps): 43 s to 1.9 min each on 16 vCPUs (Intel Xeon), summing to 9.3 min."]}}